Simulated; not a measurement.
{"formula": "La3Pd2Ga2", "space_group": "Pbcm", "property": "Bader charges", "method": {"name": "r²SCAN, with Bader's analysis of the density", "program": "our DFT code", "known_error": "In our tests on over 100 crystals, our DFT code's and VASP's mean charges of an element differed by 0.01 e in the median, and by about 0.3 e at most, in perchlorates, where our DFT code's match a calculation with all the electrons."}, "notes": ["Sites are numbered by element in the order of the structure's list, and are given only where an element's atoms differ by 0.05 e or more.", "A Bader charge is not an oxidation state: in a salt it's usually smaller, and in an alloy it also counts how the atoms share the space.", "Our own script averages the atoms' charges, and gives any maximum of the density on a bond between two like atoms of a non-metal or metalloid to those atoms.", "Electrons between the atoms, as in an electride, count as an atom's unless the density has a maximum there."], "values": {"mean_charges_e": {"La": 1.27, "Pd": -1.12, "Ga": -0.79}, "charges_of_unlike_sites_e": {"Ga1": -0.58, "Ga2": -1.0}, "mean_basin_volumes_Å3": {"La": 24.4, "Pd": 23.8, "Ga": 24.1}}, "structure": {"cell": {"a": 5.808, "b": 8.46, "c": 13.743}, "sites": [["La", "4d", 0.1559, 0.246, 0.25], ["La", "8e", 0.3532, 0.6063, 0.0984], ["Pd", "8e", 0.1149, 0.5389, 0.5917], ["Ga", "4c", 0.1598, 0.25, 0], ["Ga", "4d", 0.3436, 0.8918, 0.25]], "relaxed_in": "r²SCAN", "starting_structure": "a calculated one from the Alexandria database"}, "ground_state": {"method": "r²SCAN", "program": "our DFT code", "energy_above_hull_meV_per_atom": 19, "magnetic_order": "none"}, "run_times": {"this_property": ["Our DFT code, r²SCAN single point with Bader charges (28 atoms, 140 k-points): 77 s on 16 vCPUs (Intel Xeon)."]}}